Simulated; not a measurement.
{"formula": "EuOs4Sb12", "space_group": "Im-3", "property": "a calculation that gave no result", "of": "relaxed structure and ground state", "method": {"name": "r²SCAN", "program": "VASP 6.6.1", "in_general": "The crystal is relaxed with density functional theory in VASP, a plane-wave PAW code, using r²SCAN, a meta-GGA functional, with spin. DFT starts from a learned potential's guess (PET-MAD or PET-OMat) where that lies near the starting structure, and from the starting structure too where the guess goes far. A few collinear magnetic orders are tried wherever a moment survives, and the relaxation keeps the starting symmetry unless such an order lowers it. All this is at 0 K, for perfectly ordered crystals, without zero-point energy, spin–orbit coupling, a Hubbard U or long-range dispersion forces. VASP gives the energies, forces and stresses, and our own optimiser moves the atoms and the cell, with the stress corrected for the finite cutoff."}, "notes": ["Its times may leave out other runs that it had begun."], "structure": {"relaxed_in": null, "starting_structure": "a calculated one from the Materials Project", "before_relaxation": {"space_group": "Im-3", "cell": {"a": 9.659}, "sites": [["Eu", "2a", 0, 0, 0], ["Os", "8c", 0.25, 0.25, 0.25], ["Sb", "24g", 0, 0.1569, 0.3396]]}}, "notes_on_the_results": {"notes": ["The electrons did not reach self-consistency."]}, "run_times": {"this_calculation": ["VASP, r²SCAN single point, 2 runs (17 atoms, spin-polarised, light settings): 21 min (3×3×3 k-mesh) and 62 min (4×4×4 k-mesh) on 4 vCPUs.", "VASP, r²SCAN single point, 5 runs (spin-polarised): from 31 min (17 atoms, 5×5×5 k-mesh) to 3.9 h (34 atoms, 54 k-points) on 16 vCPUs (AMD EPYC), summing to 11 h.", "VASP, r²SCAN single point (68 atoms, 16 k-points, spin-polarised, light settings): 4.3 h on 32 vCPUs (AMD EPYC).", "The learned potential PET-OMat, finite-difference Hessian to precondition DFT's relaxation, 4 runs: from 8 s (17 atoms) to 20 s (68 atoms) on 4 vCPUs, summing to 48 s.", "VASP, r²SCAN relaxation, 2 runs (spin-polarised): 60 min (17 atoms, 4×4×4 k-mesh, 6 steps) and 4.8 h (34 atoms, 32 k-points, 2 steps) on 16 vCPUs (AMD EPYC).", "VASP, r²SCAN relaxation (34 atoms, 54 k-points, spin-polarised, 6 steps): 6.1 h on 32 vCPUs (AMD EPYC).", "VASP, r²SCAN relaxation, unfinished (68 atoms, 15 k-points, spin-polarised): 5.0 h on 32 vCPUs (AMD EPYC).", "VASP, r²SCAN single point, unfinished (68 atoms, 64 k-points, spin-polarised): 10 h on 32 vCPUs (Intel Xeon).", "VASP, r²SCAN single point with band energies, with its SCF unconverged, 2 runs (17 atoms, 256 k-points, spin-polarised): 98 min to 5.0 h each on 16 vCPUs (AMD EPYC).", "VASP, check of an input that wasn't run, unfinished: 1 s on 16 vCPUs (AMD EPYC).", "Together these used 1192 vCPU-hours."]}}